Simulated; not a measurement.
{"step": "AlCpCl* → Al(Cp)* + Cl*", "abbreviations": {"Cp": "cyclopentadienyl, C5H5"}, "face": "RuAl(100)", "about": "Part of a network of reactions for the thermal atomic layer deposition of RuAl on itself. The slab was cut from the crystal at rev-vdW-DF2's lattice (a = 2.993 Å), and is 8.8 Å thick, with its lowest 57% of atoms held and Al outermost. In rev-vdW-DF2 it had the lowest surface energy of 8 endings of 5 low-index faces that aren't polar, each in its smallest cell, at chemical potentials midway between those of the film's equilibria with its two neighbouring solids. In rev-vdW-DF2's tests of this slab with Cl, CO and an adatom, a finer k-mesh than the energies' moved an energy of adsorption by up to 0.02 eV (0.9%), a wider cell (where the site was the same) by 0.02 eV (0.9%), and more held layers by 0.02 eV (1.2%), where the percentages are of those energies' mean size.", "method": "Plane-wave PAW DFT in our DFT code. rev-vdW-DF2 made the structures and vibrations, from starts that learned potentials proposed, and r²SCAN+rVV10, optB88-vdW and RPBE are single points on those structures. optB88-vdW is close kin to rev-vdW-DF2, so their agreement shows little, and RPBE has no dispersion, so it binds large fragments too weakly. A star marks what is adsorbed. Each fragment is alone in its cell on a clean face, where a film that grows is crowded and rough. Energies are electronic, with no zero-point energy unless they say so. The slab is Al48Ru36, with its lowest 48 atoms held, in a cell of 1.07 nm² by 27.5 Å, with a dipole correction. Its k-mesh is 2×2 shifted for structures and 3×3 for energies, which are extrapolated from a Gaussian smearing of 0.2 eV. Each energy had a search for lower electronic states. rev-vdW-DF2's also tested for a magnet, and the other methods have spin only where it found one. Wavenumbers are with the slab held still, so by the reduced mass the stretch of a bond to one of its atoms is too low, by up to about half where that atom is much the lighter. Reactants and products are each at their lowest found, and apart, from runs that aren't among those timed here. Atoms count as bonded within 1.22 times the sum of their covalent radii plus 0.1 Å, and hollows of different stacking aren't told apart.", "search": "The learned potential PET-MAD began 18 scans and 40 guesses with the bonds half made, and refined the lowest, which it also tried at 24 other places. Another learned potential climbed from 32 copies of the lowest tops. DFT tried 4 of the lowest paths, and a lower one may exist. Moves between sites and conformers are taken to be faster than the step. One calculator jumped between all these structures, which is the likely cause of any warning on its trajectory's energy.", "known_errors": ["Against 15 barriers of small molecules on Ru, Rh, Ir and NiAl, derived from measurements (three are those of functionals that match molecular beams, one of them RPBE), the mean absolute error was 0.41 eV (46% of the mean size) in rev-vdW-DF2, 0.50 (55%) in r²SCAN+rVV10, 0.35 (39%) in optB88-vdW and 0.16 (18%) in RPBE. On average rev-vdW-DF2 put the 7 from the gas 0.56 eV (77%) too low, the 5 splittings on the surface 0.29 eV (31%) too low and the 3 recombinations 0.28 eV (22%) too high. In rev-vdW-DF2, 29 differences between them of over 0.2 eV (0.87 on average) were 58% off, and 86% had the right sign. So rev-vdW-DF2 missed our pass mark (0.2 eV and 25%, with differences under 50% off and 85% right in sign). RPBE met it. Trends between faces are barely tested. No measured case had a halogen, a precursor or a large ligand, or was on Mo or a silicide.", "In all 26 whole reactions that were checked against tabulated enthalpies (of metal halides, carbonyls and RuO₄), all four methods put the way from the gaseous precursor to the film too far uphill, by a mean 1.6 to 1.9 eV a molecule (47% to 57% of the mean size). Their spread doesn't show this error, and how it's shared among the steps is unknown.", "A random 162 steps were searched again on PET-MAD alone, about three times as hard and from another seed. In rev-vdW-DF2 its top was over 0.1 eV lower (about 14% of a typical barrier) in 24, and that much higher in 11. Only 10 of the lower ones were converged saddles that lead to the products, and those were at most 0.5 eV lower.", "As a test of the program alone, VASP made r²SCAN+rVV10 single points on the same structures for 1099 steps of smaller fragments without spin. Its barriers differed from our DFT code's by a mean 0.004 eV (0.6% of their mean size), and by at most 0.03."], "outcome": "The top is a saddle that was converged on DFT's forces, with a negative curvature along its mode. DFT relaxations from its two sides gave the structures before and after it. Those could stop at 0.05 eV/Å, so either may be a shelf and no true minimum.", "top_above_the_reactants_eV": {"rev-vdW-DF2": 0.29, "r²SCAN+rVV10": 0.31, "optB88-vdW": 0.29, "RPBE": 0.19, "range": "0.12 eV, 44% of their mean size (0.02 eV without RPBE)"}, "reaction_energy_eV": {"rev-vdW-DF2": 0.33, "r²SCAN+rVV10": 0.55, "optB88-vdW": 0.32, "RPBE": -0.06, "range": "0.61 eV, 194% of their mean size (0.23 eV without RPBE)", "signs": "differ, but only by RPBE's"}, "rates": {"about": "By transition-state theory, at kT/h over the highest in free energy of the top and the two sides, with no tunnelling, diffusion or count of equivalent paths. Where two fragments meet, a constant is per site, and is to be multiplied by both coverages. The adsorbate's atoms vibrate harmonically on a rigid slab, with imaginary modes and those under 50 cm⁻¹ raised to that, which understates the entropy of what is loosely bound.", "°C": [200, 300, 400], "forward": {"rev-vdW-DF2_zero_point_change_to_the_top_eV": 0.01, "rev-vdW-DF2_prefactor_over_the_top_at_300_°C_per_s": "3.6e+12", "log10_rate_constant_per_s": {"rev-vdW-DF2": [9.4, 10.0, 10.4], "r²SCAN+rVV10": [8.6, 9.7, 10.2], "optB88-vdW": [9.4, 9.9, 10.3], "RPBE": [10.5, 10.9, 11.1], "range": [1.9, 1.2, 0.9], "range_without_RPBE": [0.8, 0.3, 0.2]}}, "backward": {"rev-vdW-DF2_zero_point_change_to_the_top_eV": 0.02, "rev-vdW-DF2_prefactor_over_the_top_at_300_°C_per_s": "1.5e+11", "log10_rate_constant_per_s": {"rev-vdW-DF2": [11.5, 11.4, 11.3], "r²SCAN+rVV10": [13.0, 13.1, 12.8], "optB88-vdW": [11.3, 11.3, 11.2], "RPBE": [8.4, 8.9, 9.2], "range": [4.6, 4.2, 3.6], "range_without_RPBE": [1.7, 1.8, 1.6]}}}, "in_rev-vdW-DF2": {"apart": {"AlCpCl*": "Al to 4 Al and 1 Ru; Cl to 1 Al", "Al(Cp)*": "Al to 1 Al", "Cl*": "Cl to 1 Al"}, "along_the_path": {"before": {"eV_against_the_top_on_the_structures_mesh": -0.29, "parting_Al1–Cl12_Å": 2.34, "bonded": "Al to 4 Al and 1 Ru; Cl to 1 Al"}, "top": {"eV_against_the_top_on_the_structures_mesh": 0.0, "parting_Al1–Cl12_Å": 3.53, "bonded": "Al to 4 Al and 1 Ru; Cl to 2 Al"}, "after": {"eV_against_the_top_on_the_structures_mesh": -0.16, "parting_Al1–Cl12_Å": 4.77, "bonded": "Al to 4 Al and 1 Ru; Cl to 1 Al"}}, "at_the_top": {"bonds_to_the_slab_Å": {"Al1–Ru(s)": [2.34], "Al1–Al(s)": [2.81, 2.9, 2.91, 2.96], "Cl12–Al(s)": [2.4, 2.77]}, "own_bonds_Å": {"Al1–C2": 2.21, "Al1–C4": 2.21, "C2–C4": 1.43, "Al1–C6": 2.29, "C4–C6": 1.42, "Al1–C8": 2.32, "C6–C8": 1.42, "Al1–C10": 2.28, "C2–C10": 1.43, "C8–C10": 1.42}, "bader_charge_e": 0.06, "bader_charges_e": {"Al1": 1.71, "C2": -0.25, "C4": -0.24, "C6": -0.2, "C8": -0.2, "C10": -0.21, "Cl12": -0.87}, "work_function_eV": {"clean": 3.36, "with_it": 3.26}, "d_band_centre_of_the_bonded_atoms_when_clean_eV": -1.24, "largest_move_of_a_slab_atom_Å": 0.72, "wavenumbers_cm-1": "19i 36 52 64 103 138 142 169 199 234 247 477 588 592 785 787 816 837 838 876 880 999 1000 1049 1051 1111 1241 1333 1339 1411 1413 3118 3131 3138 3144 3156", "structure_Å": "Al1 0.00 0.00 1.80; C2 0.43 0.67 3.86; H3 1.30 1.30 4.03; C4 0.43 -0.76 3.83; H5 1.31 -1.39 3.98; C6 -0.89 -1.19 3.54; H7 -1.21 -2.22 3.40; C8 -1.71 -0.04 3.37; H9 -2.76 -0.03 3.11; C10 -0.89 1.11 3.57; H11 -1.22 2.15 3.49; Cl12 3.48 -0.16 2.32; Ru(s) 0.16 0.04 -0.54; Al(s) -0.32 2.32 0.08; Al(s) 2.47 0.45 0.23; Al(s) -2.15 -0.43 0.04; Al(s) 0.62 -2.25 0.06; Al(s) 4.66 -1.20 0.04"}}, "notes": ["In rev-vdW-DF2, r²SCAN+rVV10 the top lies below the reactants or the products, so the barrier is only the rise to the higher of those."], "notes_on_the_results": {"doubts": ["The minimum just after the top lies 0.23 eV below the products apart, so the way back from there is that much higher."]}, "run_times": ["a search for a fragment's poses with the learned potential PET-MAD (96 atoms): 858 s on 16 vCPUs (AMD EPYC).", "a search for a step's saddles with the learned potential PET-MAD (96 atoms): 917 s on 16 vCPUs (AMD EPYC).", "rev-vdW-DF2 search for a saddle and its ends in our DFT code, with the learned potential PET-MAD choosing the steps, 2 runs (96 atoms): 635 to 857 s each on 16 vCPUs (AMD EPYC).", "rev-vdW-DF2 relaxation of a slab in our DFT code (84 atoms): 28 s on 16 vCPUs (AMD EPYC).", "rev-vdW-DF2 single point on a slab in our DFT code, with a search for lower electronic states, 3 runs (84 to 96 atoms): 16 to 383 s each on 16 vCPUs (AMD EPYC).", "r²SCAN+rVV10 single point on a slab in our DFT code, with a search for lower electronic states, 2 runs (84 to 96 atoms): 105 to 177 s each on 16 vCPUs (AMD EPYC).", "optB88-vdW single point on a slab in our DFT code, with a search for lower electronic states, 2 runs (84 to 96 atoms): 30 to 99 s each on 16 vCPUs (AMD EPYC).", "RPBE single point on a slab in our DFT code, with a search for lower electronic states, 2 runs (84 to 96 atoms): 25 to 57 s each on 16 vCPUs (AMD EPYC).", "searches for saddles and their ends with a learned potential, and not DFT (96 atoms): 12 s on one shared H100.", "rev-vdW-DF2 force constants of an adsorbate by finite differences in our DFT code, 2 runs (96 atoms): 667 to 771 s each on 16 vCPUs (AMD EPYC)."]}